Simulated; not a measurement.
{"formula": "Y2ZnRhO6", "space_group": "P2_1/c", "property": "orbital make-up of the electronic states", "method": {"name": "r²SCAN, with Löwdin's projections of the states", "program": "our DFT code", "known_error": "In our tests on 61 crystals, our DFT code and VASP agreed within 0.05 eV on a centre and 1 point on a share nine times in ten, but another choice of orbitals often changes a share by 10 to 60% of itself, and typically moves a centre by 0.1 eV, or by 0.3 for an early metal's d and 0.7 for a metal's p."}, "notes": ["Our DFT code projects the states on free atoms' orbitals, made orthogonal by Löwdin's method, and our own script averages over energy, so counts and shares are approximate.", "A shell's centre is the mean energy of the middle 80% of its filled states, over all its element's atoms, and its marks are the means around their 10% and 90% points. Its count includes its share of the bonds, so a formally empty shell has one too.", "What a shell has below the lowest energy that is counted, as in the 2s bands of N, O and F, is left out, so its count can be short.", "In our tests against measurement (in arXiv:1505.05245 and arXiv:2007.11150), r²SCAN put the d states of Zn and Cd 1.6 to 3.2 eV too high.", "Energies are from the valence-band top, and states are counted down to −12 eV, or −17 for Zn 3d. A shell may have gaps between its marks, so its centre is a mean and needn't be a level. Weight in a distant band can pull a mark far out, and the centre too.", "The shares of the highest filled and the lowest empty state are means over any states that are degenerate with them. Those within 0.3 eV can differ, since a flatter band nearby can outweigh that state.", "The rest of the states lies in shells that aren't named, such as most elements' outer s, or in no orbital, as between the atoms. Most metals' empty p shells aren't projected on, so their neighbours' counts and shares take in part of that weight.", "The d shell of Y is wide enough to take in part of the neighbours' states, so its weight in the filled states can be too high.", "The remaining notes are on the crystal's structure and ground state.", "r²SCAN can choose the wrong magnetic order, or give one to a crystal that really has none."], "caution": "The crystal's structure or ground state is in some doubt; see the notes after the results.", "values": {"filled_shells": {"Y 4d": {"electrons_per_atom": 1.2, "centre_eV": -3.79, "lower_mark_eV": -6.0, "upper_mark_eV": -1.5}, "Zn 3d": {"electrons_per_atom": 9.9, "centre_eV": -5.3, "lower_mark_eV": -6.3, "upper_mark_eV": -2.9}, "Rh 4d": {"electrons_per_atom": 7.0, "centre_eV": -3.23, "lower_mark_eV": -6.2, "upper_mark_eV": -0.2}, "O 2p": {"electrons_per_atom": 5.0, "centre_eV": -3.25, "lower_mark_eV": -5.9, "upper_mark_eV": -1.2}}, "shares_within_0.3_eV_of_the_valence_band_top_percent": {"Rh 4d": 51, "O 2p": 42, "Y 4d": 3, "Zn 3d": 1, "the rest": 2}, "shares_within_0.3_eV_of_the_conduction_band_bottom_percent": {"Rh 4d": 56, "O 2p": 38, "Y 4d": 2, "Zn 3d": 1, "the rest": 3}, "shares_of_the_highest_filled_state_percent": {"Rh 4d": 49, "O 2p": 46, "Y 4d": 2, "Zn 3d": 1, "the rest": 2}, "shares_of_the_lowest_empty_state_percent": {"Rh 4d": 57, "O 2p": 36, "Y 4d": 3, "Zn 3d": 1, "the rest": 3}}, "structure": {"cell": {"a": 5.297, "b": 5.68, "c": 9.204, "beta": 124.44}, "sites": [["Y", "4e", 0.2215, 0.0775, 0.747], ["Zn", "2a", 0, 0, 0], ["Rh", "2d", 0.5, 0, 0.5], ["O", "4e", 0.1266, 0.1917, 0.44], ["O", "4e", 0.2603, 0.7022, 0.4373], ["O", "4e", 0.3765, 0.0428, 0.2546]], "relaxed_in": "r²SCAN", "starting_structure": "a guess, made by putting other elements into another crystal's structure, and relaxing or resizing it with learned potentials"}, "ground_state": {"method": "r²SCAN", "program": "our DFT code", "energy_above_hull_meV_per_atom": 39, "magnetic_order": "antiferromagnetic"}, "notes_on_the_results": {"notes": ["The remaining notes are on the crystal's structure and ground state.", "Without a U, the gap in r²SCAN of a compound with moments on an open d shell can be several times too narrow.", "The ground state leaves out spin–orbit coupling, which is strong on Rh, and can change or remove the moments, and with them the order and any gap."]}, "run_times": {"this_property": ["Our DFT code, r²SCAN single point with density of states (40 atoms, 80 k-points, 490-point k-mesh for the density of states, spin-polarised): 3.3 min on 16 vCPUs (AMD EPYC)."]}}